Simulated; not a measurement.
{"formula": "Sr5P3", "space_group": "P6_3/mcm", "property": "magnetic ground state among collinear orders", "method": {"name": "r²SCAN+rVV10", "program": "dft", "known_error": "On insulators without a U in our tests, it told rightly whether a magnet has a net moment or is an antiferromagnet in 124 of 135, missed measured ordered moments by 0.4 μB on average, and gave an order to 9 of 22 that really have none. Its competing phases and elements may have used any of our builds. Put on one zero, their energies agreed within 0.13 meV per atom in nine of ten, but about one magnetic run in fifty ended in another state."}, "notes": ["The moments are spins alone, and a site's is that within a sphere whose radius is about 0.4 of its atom's shortest bond.", "A label such as Sr2 counts that element's sites, in the structure's order."], "caution": "Some of these results are doubtful; see the notes after them.", "structure": {"cell": {"a": 8.774, "c": 7.097}, "sites": [["Sr", "4d", "1/3", "2/3", 0], ["Sr", "6g", 0.2562, 0, 0.25], ["P", "6g", 0.609, 0, 0.25]], "relaxed_in": "r²SCAN+rVV10", "starting_structure": "a calculated one, made by putting other elements into a structure from the Materials Project or the Crystallography Open Database and relaxing it with the learned potential PET-OMat"}, "values": {"magnetic_order": "antiferromagnetic", "kind_of_order_is_decided_in_this_method": false, "net_moment_μB_per_formula_unit": 0.0, "site_moments_μB": {"Sr2": [0.05, -0.05, 0.0], "P": [0.02, -0.02, 0.0]}, "list_of_orders": [{"order": "the ground state's order (spins opposed in 2/3 of the bridged Sr2–Sr2 pairs at 5.74 Å and all of the Sr2–Sr2 pairs at 7.10 Å)", "energy_meV_per_magnetic_atom": -14.8}, {"order": "spins opposed in none of the bridged Sr2–Sr2 pairs at 5.74 Å and all of the Sr2–Sr2 pairs at 7.10 Å", "energy_meV_per_magnetic_atom": -8.5}, {"order": "spins opposed in 2/3 of the Sr2–Sr2 pairs at 5.56 Å, 2/3 of the bridged Sr2–Sr2 pairs at 5.74 Å and none of the Sr2–Sr2 pairs at 7.10 Å", "energy_meV_per_magnetic_atom": -5.7}, {"order": "parallel spins", "energy_meV_per_magnetic_atom": 0}]}, "ground_state": {"method": "r²SCAN+rVV10", "program": "dft", "energy_above_hull_meV_per_atom": 0}, "notes_on_the_results": {"notes": ["Another order may be lowest once the structure distorts, so the kind of order isn't decided.", "By their coarse meshes of k-points, the list's energies can be several meV off.", "Learned potentials relaxed some other structures of this formula and put them higher, and DFT didn't calculate them, so one may still be lower.", "Spins are parallel out to 3.89 Å, and opposed in 2/3 of the Sr2–Sr2 pairs at 5.74 Å and in all at 7.10 Å. Each spin is spread over several atoms or lies between them. The spin density's absolute value adds up to 0.88 μB per formula unit, and the moments within atomic spheres, without their signs, to 0.10. The state that counts as parallel spins has a net moment of 0.98 μB per formula unit.", "This is the lowest state found from 14 collinear starts. The list's distances and energies, per magnetic atom, are from rougher runs with fewer k-points, on the structure relaxed from parallel spins. With the full k-points, and relaxed only where that promised a gain, this state lies 14.4 meV per magnetic atom below parallel spins. Relaxing this order promised next to no gain, so its structure is the one to which the parallel start relaxed. Most of the moment lies outside the spheres of the atoms that count as magnetic, so these energies aren't couplings between those atoms' spins. The list leaves out the starts that lost their opposed spins, or that were compared only on other k-points. In the list, the state at 0 is a metal. The atoms that count as magnetic here are 3/10 of the Sr.", "In a separate calculation, with parallel spins, its atoms moved to a distorted structure that may lie as low as this state or lower, so the crystal may distort."]}}